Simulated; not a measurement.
{"formula": "Y4U2O11", "space_group": "C2", "property": "band gap", "method": {"name": "HSE06, without phonons or spin–orbit coupling", "program": "dft", "known_error": "We have no test on such magnets, and in our tests on four magnetic dioxides of actinides HSE06 missed the measured gap by 0.3 eV on average."}, "notes": ["Spin–orbit coupling, which is left out, splits a partly filled f shell, and may change this gap markedly.", "Coordinates of k are in the reciprocal axes of the conventional cell.", "The remaining notes are on the crystal's structure and ground state.", "The ground state's moments on uranium are the spins alone, without the orbital moments that spin–orbit coupling brings. The real moments on uranium, and their order, may be quite different, or they may vanish.", "r²SCAN+U can choose the wrong magnetic order, or give one to a crystal that really has none."], "caution": "The crystal's structure or ground state is in some doubt; see the notes after the results.", "values": {"band_gap_eV": 3.05, "gap_type": "direct", "valence_top_at": "zone-boundary point k = (1, 0, −0.5)", "conduction_bottom_at": "zone-boundary point k = (1, 0, −0.5)", "least_direct_gap_eV": 3.05, "band_gap_with_spin_orbit_eV": null, "sizes_of_the_largest_moments_within_atomic_spheres_μB": {"U": 0.88}}, "structure": {"cell": {"a": 12.256, "b": 5.375, "c": 7.388, "beta": 107.76}, "sites": [["Y", "4c", 0.0032, 0, 0.243], ["Y", "4c", 0.1789, 0.4492, 0.5837], ["U", "4c", 0.1582, 0.495, 0.0726], ["O", "2a", 0, 0.2654, 0], ["O", "2a", 0, 0.7482, 0], ["O", "2b", 0, 0.2285, 0.5], ["O", "4c", 0.1364, 0.6912, 0.8069], ["O", "4c", 0.1539, 0.7324, 0.3462], ["O", "4c", 0.1723, 0.2416, 0.3041], ["O", "4c", 0.1832, 0.2051, 0.8586]], "relaxed_in": "r²SCAN+U (U = 1 eV on uranium)", "starting_structure": "a guess, made by putting other elements into another crystal's structure, and relaxing or resizing it with learned potentials"}, "ground_state": {"method": "r²SCAN+U", "program": "dft", "energy_above_hull_meV_per_atom": 46, "band_gap_eV": 1.66, "band_gap_with_spin_orbit_eV": 1.39, "magnetic_order": "ferromagnetic", "kind_of_order_is_decided_in_this_method": false}, "notes_on_the_results": {"notes": ["Both edges belong to the majority spin.", "HSE06 with spin–orbit coupling isn't set up here for magnets. The change that the coupling makes in r²SCAN+U would leave a gap of 2.79 eV, but what it does to this partly filled shell there needn't hold in HSE06.", "The remaining notes are on the crystal's structure and ground state.", "The magnetic order is undecided, since the lowest states are too close to rank with confidence."]}, "run_times": {"this_property": ["HSE06 single point with band energies, 2 runs (17 atoms, 36 k-points, bands at 3 k-points, spin-polarised): 4.4 to 5.0 min each on 16 vCPUs (Intel Xeon).", "PBEsol+U single point, 2 runs (17 atoms, 15 k-points, spin-polarised): 14 to 38 s each on 4 vCPUs (Intel Xeon).", "PBEsol+U search for the lowest filling of the orbitals (17 atoms, 15 k-points, spin-polarised, light settings): 68 s on 4 vCPUs (Intel Xeon).", "Together these used 2.6 vCPU-hours."]}}